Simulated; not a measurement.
{"material": "amorphous Hf₆₁La₃₉ oxide", "family": "amorphous high-κ oxides", "design": {"base": "Hf", "second": "La", "second_percent": 39, "third": null, "third_percent": 0, "fourth": null, "fourth_percent": 0, "nitrogen": 0}, "nominal_atomic_percent": {"Hf": 21.75, "La": 13.9, "O": 64.35}, "method": "One cell of this glass, which learned potentials quenched from the melt and DFT then relaxed. One cell's values scatter about the glass's. Springs kept the hot anions from pairing. So fast a quench leaves more disorder than a real glass has, and the composition may really crystallise or unmix. VASP then calculated the cells in r²SCAN+rVV10 at one k-point, without spin. A cell counts as relaxed if no force is over 0.15 eV/Å. A learned potential proposes how the ions follow a strain or a field, and directions in which it slides are pinned. That can leave one cell's modulus a fifth too high. The moduli are Voigt's averages, an upper bound. Neighbours are counted within 1.32 times the cation's usual distance to its three nearest anions, and their means are over the cations. The mean bond length averages each kind of bond's median. The formation energy is from the elements' crystals and molecules, whose runs had their own cutoff and k-meshes, with no correction. The electrons' responses are plain r²SCAN's. The spectrum is of independent electrons on a finer mesh, with the empty bands raised by HSE06's shift. Tauc's line is fitted where α is 30,000 to 200,000 per cm, and no gap is given where it ends well below the cells' lowest transitions. The index is at 633 nm, from ε∞ in a finite field, with that spectrum's dispersion.", "check_against_measurements": {"summary": "Against measurements on dense films and bulk glasses of oxides and oxynitrides, this method's mean error, and its root-mean-square error in a change, were: density 1% low and 5% (45 cases); Young's modulus 18% low and 21% (29 cases); index 1% high and 3% (34 cases); dielectric constant κ 3% low and 37% (76 cases); Tauc gap 13% low and 23% (31 cases, and 1 with no value). Over amorphous materials of all sorts, they were 1% high and 2% for 50 bond lengths, and 1% high and 13% for 53 coordination numbers. No formation energy or thermal conductivity was compared.", "properties": {"density": {"bar": "met", "least_change_taken_as_resolved": "12%"}, "Young's modulus": {"bar": "missed, with an error in a change of 21% (23% among films), against a bar of 11% and 64% for predicting no change", "least_change_taken_as_resolved": "26%"}, "refractive index": {"bar": "missed, with an error in a change of 4.1% among films, against a bar of 3.5% and 19% for predicting no change", "least_change_taken_as_resolved": "7%"}, "dielectric constant κ": {"bar": "missed, with an error in a change of 37% (45% among films), against a bar of 15% and 90% for predicting no change", "least_change_taken_as_resolved": "57%"}, "Tauc gap": {"bar": "missed, with an error in a change of 23%, against a bar of 9% and 39% for predicting no change", "least_change_taken_as_resolved": "26%"}, "mean bond length": {"bar": "missed, with an error in a change of 2.7% among films, against a bar of 2% and 22% for predicting no change", "least_change_taken_as_resolved": "4%"}, "mean coordination number": {"bar": "missed, with an error in a change of 13% (15% among films), against a bar of 10% and 69% for predicting no change", "least_change_taken_as_resolved": "17%"}}}, "known_limit": "In the comparison with measurements, five of nine films with much La or Zr had a calculated κ of 1.6 to 1.8 times the measured one, though two of LaLuO₃ had a third too little. So a rise in κ that comes from adding either may not be real.", "atoms_in_the_cell": {"Hf": 22, "La": 14, "O": 65}, "density_g_per_cm3": 7.992, "youngs_modulus_gpa": 92.729, "mean_coordination": 6.528, "mean_bond_length_angstrom": 2.266, "formation_energy_ev_per_atom": -3.734, "bulk_modulus_gpa": 100.204, "shear_modulus_gpa": 34.452, "failures": [], "structure_from_the_learned_potential": {"cubic_cell_side_angstrom": 11.325, "positions_angstrom": {"Hf": [[1.819, 0.572, 8.413], [8.9, 7.332, 2.508], [0.964, 11.078, 4.846], [0.277, 7.773, 5.097], [2.371, 8.878, 2.158], [10.815, 2.483, 6.927], [7.724, 6.001, 10.731], [10.314, 4.711, 4.029], [4.24, 4.108, 2.664], [4.693, 2.065, 8.663], [2.299, 8.724, 10.15], [9.988, 10.734, 2.405], [1.801, 2.897, 3.728], [7.153, 4.614, 3.479], [2.938, 9.303, 6.892], [4.299, 5.421, 10.004], [10.823, 0.625, 10.835], [8.195, 7.812, 5.446], [10.633, 8.701, 11.13], [8.151, 1.667, 8.549], [6.194, 10.362, 2.68], [0.985, 3.417, 9.671]], "La": [[2.539, 4.689, 6.574], [2.629, 1.137, 0.948], [6.315, 2.454, 0.259], [5.239, 10.551, 10.671], [9.912, 3.43, 0.9], [1.539, 5.676, 0.893], [10.147, 9.946, 7.525], [6.057, 7.9, 8.099], [6.593, 4.432, 7.198], [4.561, 7.433, 4.68], [5.207, 7.256, 1.355], [4.583, 1.218, 5.494], [10.294, 6.068, 8.6], [8.242, 1.453, 4.578]], "O": [[0.437, 7.86, 9.591], [2.874, 10.777, 5.524], [4.33, 3.265, 6.902], [2.99, 4.621, 4.278], [0.336, 5.767, 5.049], [11.312, 1.68, 8.899], [4.822, 8.878, 6.412], [0.051, 10.428, 0.862], [2.885, 7.021, 2.463], [0.59, 9.458, 6.118], [10.371, 6.013, 2.248], [8.95, 3.372, 7.965], [6.065, 3.28, 2.394], [1.668, 9.82, 8.386], [3.209, 7.058, 10.823], [2.397, 7.581, 5.913], [10.311, 0.018, 4.306], [7.946, 4.114, 11.107], [8.589, 5.952, 4.256], [0.348, 4.187, 7.835], [4.329, 9.193, 2.998], [6.465, 0.926, 9.66], [6.453, 1.979, 7.402], [2.544, 2.479, 8.655], [9.343, 7.165, 10.732], [1.052, 9.302, 3.603], [0.545, 0.624, 6.714], [5.358, 0.366, 1.448], [4.572, 4.956, 0.755], [4.193, 1.565, 10.666], [2.457, 4.666, 10.14], [7.472, 6.269, 1.537], [2.548, 3.498, 1.731], [7.901, 6.056, 8.691], [9.853, 8.29, 4.122], [5.502, 3.778, 9.543], [3.827, 0.34, 7.902], [11.098, 4.813, 10.562], [1.503, 0.918, 3.266], [3.804, 2.27, 3.589], [7.175, 8.352, 3.719], [10.048, 1.121, 1.423], [3.128, 9.78, 0.451], [0.21, 3.721, 2.818], [10.11, 10.209, 9.868], [3.965, 8.955, 8.997], [9.393, 8.94, 1.47], [6.297, 9.244, 0.913], [6.235, 0.168, 4.435], [7.962, 9.089, 6.936], [1.26, 2.855, 5.653], [8.765, 3.542, 2.948], [4.531, 5.953, 8.043], [9.047, 1.585, 10.382], [8.069, 11.15, 2.64], [0.65, 2.337, 0.042], [6.853, 3.512, 5.044], [1.061, 8.061, 0.748], [6.617, 6.697, 6.076], [9.882, 3.184, 5.321], [1.557, 0.11, 10.324], [5.911, 6.793, 10.422], [5.41, 5.709, 3.349], [10.134, 7.507, 6.581], [9.211, 0.842, 7.066]]}}, "structure_relaxed_by_dft": {"cubic_cell_side_angstrom": 11.282, "positions_angstrom": {"Hf": [[1.809, 0.546, 8.407], [8.839, 7.293, 2.481], [0.969, 11.057, 4.831], [0.314, 7.738, 5.074], [2.375, 8.885, 2.192], [10.778, 2.444, 6.9], [7.69, 5.932, 10.704], [10.218, 4.706, 4.077], [4.146, 4.136, 2.559], [4.715, 2.012, 8.689], [2.247, 8.86, 10.103], [9.965, 10.716, 2.434], [1.773, 2.896, 3.712], [7.072, 4.589, 3.359], [3.013, 9.35, 6.86], [4.294, 5.436, 9.879], [10.747, 0.622, 10.819], [8.196, 7.783, 5.431], [10.562, 8.682, 11.114], [8.124, 1.637, 8.471], [6.207, 10.26, 2.775], [0.999, 3.385, 9.638]], "La": [[2.501, 4.71, 6.607], [2.722, 1.133, 0.998], [6.61, 2.177, 0.313], [5.279, 10.424, 10.677], [9.991, 3.47, 0.978], [1.646, 5.783, 0.698], [10.166, 9.873, 7.521], [6.074, 7.895, 8.055], [6.552, 4.411, 7.145], [4.522, 7.331, 4.709], [5.138, 7.264, 1.316], [4.549, 1.337, 5.427], [10.267, 6.033, 8.586], [8.187, 1.447, 4.601]], "O": [[0.391, 7.861, 9.556], [2.899, 10.77, 5.435], [4.257, 3.239, 6.955], [3.018, 4.537, 4.314], [0.341, 5.715, 5.073], [11.273, 1.649, 8.888], [4.863, 8.861, 6.361], [0.023, 10.418, 0.88], [2.814, 7.014, 2.488], [0.598, 9.43, 6.059], [10.283, 5.925, 2.254], [8.918, 3.357, 7.954], [5.972, 3.371, 2.153], [1.62, 9.761, 8.288], [3.2, 7.145, 10.682], [2.411, 7.577, 5.904], [10.271, 0.069, 4.334], [7.979, 4.071, 11.139], [8.483, 5.914, 4.234], [0.343, 4.131, 7.811], [4.332, 9.132, 3.033], [6.457, 0.829, 9.536], [6.438, 1.98, 7.335], [2.588, 2.38, 8.829], [9.302, 7.099, 10.783], [0.998, 9.297, 3.573], [0.566, 0.592, 6.718], [5.417, 0.316, 1.496], [4.251, 5.09, 0.697], [4.305, 1.489, 10.683], [2.41, 4.806, 9.766], [7.383, 6.213, 1.548], [2.374, 3.586, 1.722], [7.907, 6.024, 8.669], [9.84, 8.2, 4.092], [5.493, 3.773, 9.52], [3.786, 0.335, 7.803], [11.103, 4.781, 10.542], [1.483, 0.907, 3.219], [3.763, 2.231, 3.362], [7.18, 8.363, 3.716], [9.925, 1.133, 1.401], [3.201, 9.772, 0.514], [0.093, 3.587, 2.945], [10.004, 10.164, 9.852], [3.96, 9.049, 8.952], [9.358, 8.933, 1.508], [6.371, 9.179, 0.972], [6.183, 0.166, 4.479], [7.956, 9.046, 6.941], [1.261, 2.781, 5.652], [8.671, 3.463, 2.957], [4.558, 5.962, 7.918], [8.958, 1.558, 10.341], [8.046, 11.127, 2.703], [0.689, 2.252, 0.032], [6.649, 3.488, 4.924], [1.094, 8.138, 0.718], [6.626, 6.667, 6.061], [9.776, 3.211, 5.373], [1.572, 11.202, 10.296], [5.89, 6.774, 10.355], [5.332, 5.709, 3.264], [10.117, 7.472, 6.56], [9.21, 0.82, 7.02]]}}, "run_times": ["melt and quench on the learned potential PET-MAD-S 1.6 (with VASP's single points, to correct its pressure), 6 runs (101 atoms): 4,842 to 9,749 s each on 4 vCPUs (AMD EPYC, Intel Xeon).", "r²SCAN+rVV10 relaxation in VASP, 6 runs (101 atoms): 539 to 7,584 s each on 16 vCPUs (AMD EPYC, Intel Xeon).", "r²SCAN response to a field in VASP, 4 runs (101 atoms): 1,498 to 3,957 s each on 16 vCPUs (AMD EPYC, Intel Xeon).", "r²SCAN+rVV10 force constants in VASP, 4 runs (101 atoms): 1,097 to 2,203 s each on 16 vCPUs (AMD EPYC, Intel Xeon).", "r²SCAN+rVV10 elastic constants in VASP, 6 runs (101 atoms): 2,130 to 4,072 s each on 16 vCPUs (AMD EPYC, Intel Xeon).", "HSE06 levels in VASP, 4 runs (101 atoms): 458 to 897 s each on 16 vCPUs (AMD EPYC, Intel Xeon).", "r²SCAN optical spectrum in VASP, 4 runs (101 atoms): 696 to 892 s each on 16 vCPUs (AMD EPYC, Intel Xeon)."]}